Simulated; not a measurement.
{"formula": "C20H22Cl2N2O6PdS2", "space_group": "P-1", "property": "spin–orbit splittings at the band edges", "method": {"name": "r²SCAN with spin–orbit coupling", "program": "dft", "known_error": "In our tests on 11 semiconductors with no atom heavier than tellurium, r²SCAN's split-off energies were typically 5% under the measured ones (in Carrier and Wei, arXiv:cond-mat/0403409), while its gaps are usually too narrow, and its spin splittings have had only one test against measurement (Sakano et al., arXiv:1205.3005)."}, "notes": ["The bands, and so the gap, were made self-consistent with spin–orbit coupling, with no atom moved.", "The crystal has an inversion, which with time reversal keeps every level twofold, so no band's spins are split.", "Coordinates of k are in the reciprocal axes of the conventional cell."], "caution": "The crystal's structure or ground state is in some doubt; see the notes after the results.", "structure": {"cell": {"a": 7.11, "b": 7.35, "c": 11.273, "alpha": 96.18, "beta": 102.74, "gamma": 90.2}, "sites": [["N", "2i", 0.2575, 0.2835, 0.5258], ["H", "2i", 0.0258, 0.8857, 0.777], ["H", "2i", 0.0836, 0.5404, 0.3209], ["H", "2i", 0.1386, 0.3593, 0.7465], ["H", "2i", 0.1383, 0.5709, 0.6773], ["H", "2i", 0.1811, 0.8477, 0.2101], ["H", "2i", 0.1815, 0.9326, 0.533], ["H", "2i", 0.3342, 0.7354, 0.0208], ["H", "2i", 0.3515, 0.774, 0.8701], ["H", "2i", 0.3922, 0.5507, 0.9192], ["H", "2i", 0.4013, 0.631, 0.3247], ["H", "2i", 0.4035, 0.7153, 0.6468], ["Pd", "1a", 0, 0, 0], ["C", "2i", 0.048, 0.1824, 0.1641], ["C", "2i", 0.0655, 0.4867, 0.728], ["C", "2i", 0.254, 0.2222, 0.2125], ["C", "2i", 0.3111, 0.6753, 0.926], ["C", "2i", 0.3203, 0.8959, 0.2665], ["C", "2i", 0.3199, 0.9784, 0.59], ["C", "2i", 0.3776, 0.08, 0.2743], ["C", "2i", 0.3818, 0.1595, 0.5985], ["C", "2i", 0.4411, 0.7744, 0.3301], ["C", "2i", 0.4423, 0.8592, 0.6541], ["O", "2i", 0.0961, 0.2262, 0.4697], ["O", "2i", 0.3198, 0.4382, 0.5227], ["O", "2i", 0.3285, 0.3715, 0.2059], ["S", "2i", 0.0615, 0.6083, 0.8745], ["Cl", "2i", 0.2245, 0.158, 0.9251]], "relaxed_in": "r²SCAN+rVV10", "starting_structure": "a measured one from the Crystallography Open Database"}, "values": {"r²SCAN_gap_without_the_coupling_eV": 1.39, "r²SCAN_gap_with_the_coupling_eV": 1.35, "valence_top_at": "near k = (0.5, 0.25, −0.33)", "conduction_bottom_at": "near k = (0.38, 0.29, −0.21)", "valence_spin_splitting_meV": 0, "valence_spin_splitting_coefficient_α_eV_Å": 0, "conduction_spin_splitting_meV": 0, "conduction_spin_splitting_coefficient_α_eV_Å": 0}, "ground_state": {"method": "r²SCAN+rVV10", "program": "dft", "energy_above_hull_meV_per_atom": 374, "magnetic_order": "none"}, "notes_on_the_results": {"notes": ["Without the coupling, neither edge is a threefold level that lies clear of the other bands, so no split-off energy is given.", "The remaining notes are on the crystal's structure and ground state.", "In our tests on crystals of molecules, so narrow a gap in r²SCAN+rVV10 was typically 25 to 40% narrower than HSE06's."]}, "run_times": {"this_property": ["r²SCAN single point, 2 runs (55 atoms): 7 s (18 k-points) and 16 s (72 k-points) on 16 vCPUs (AMD EPYC).", "r²SCAN single point with band energies, 2 runs (55 atoms, 18 k-points): 10 s (bands at 45 k-points) and 23 s (bands at 82 k-points) on 16 vCPUs (AMD EPYC).", "r²SCAN+SOC single point with band energies (55 atoms, 18 k-points, with a search for the band edges over many further k-points): 49 s on 16 vCPUs (Intel Xeon).", "Together these used 28 vCPU-minutes."]}}